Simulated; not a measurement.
{"formula": "Hf6FeP2", "space_group": "P-62m", "property": "plasma frequency and Fermi velocity", "method": {"name": "r²SCAN", "program": "The DFT code and BoltzTraP2 26.3.1", "known_error": "In our tests on 28 metals, its plasma frequencies missed the measured ones by 13% in the median and were mostly too high, most of all in the magnets Fe and FeSn, at 1.7 and 2.6 times the measured."}, "notes": ["BoltzTraP2 interpolated the bands from 300 irreducible k-points. The sums over the Fermi surface are at 300 K, without spin–orbit coupling. The plasma frequency is Drude's, unscreened. All electrons are taken to have one mean free path λ, which isn't calculated. Correlations that make electrons heavier are left out.", "These are the figures of the magnetic order that is given, and can change much with that order.", "The remaining notes are on the crystal's structure and ground state.", "r²SCAN puts the magnetic metals Cr, Fe and Co too low in energy beside many of their compounds, so one that has been made can seem unstable, most of all where that element is among its competing phases.", "r²SCAN can give a metal moments that are too large, or that the real one lacks, and can choose the wrong order."], "caution": "The crystal's structure or ground state is in some doubt; see the notes after the results.", "structure": {"cell": {"a": 7.294, "c": 3.504}, "sites": [["Hf", "3f", 0.4131, 0, 0], ["Hf", "3g", 0.7492, 0, 0.5], ["Fe", "1a", 0, 0, 0], ["P", "2d", "1/3", "2/3", 0.5]], "relaxed_in": "r²SCAN", "starting_structure": "a calculated one from the Alexandria database"}, "values": {"plasma_frequency_eV": 2.82, "rms_fermi_velocity_1e5_m_per_s": 2.98, "resistivity_times_mean_free_path_1e-16_ohm_m2": 19.4, "lowest_plasma_frequency_eV": 1.64, "highest_plasma_frequency_eV": 4.31, "resistivity_times_mean_free_path_along_best_axis_1e-16_ohm_m2": 8.75, "resistivity_times_mean_free_path_along_worst_axis_1e-16_ohm_m2": 49.9}, "ground_state": {"method": "r²SCAN", "program": "dft", "energy_above_hull_meV_per_atom": 85, "magnetic_order": "antiferromagnetic"}, "notes_on_the_results": {"notes": ["The plasma frequency is 1.64 eV in the ab plane and 4.31 along c, with a root mean square of 2.82. On their own k-mesh, these sums have 0.62 states per eV and atom at the Fermi level.", "The resistivity times λ is 49.9 × 10⁻¹⁶ Ω m² in the ab plane and 8.75 along c, with a harmonic mean of 19.4.", "The remaining notes are on the crystal's structure and ground state.", "In its magnetic order, a distortion shifts atoms by up to 0.04 Å, which is averaged out in the structure that is given."]}, "run_times": {"this_property": ["r²SCAN single point with band energies, 5 runs (18 atoms, 336 k-points, spin-polarised): from 93 s (bands at 54 k-points) to 4.3 min (bands at 320 k-points) on 16 vCPUs (AMD EPYC), summing to 15 min.", "BoltzTraP2, band interpolation and Boltzmann transport, 3 runs (18 atoms, 24 bands): from 5 s (54 irreducible k-points) to 5 s (300 irreducible k-points) on 4 vCPUs (Intel Xeon), summing to 15 s.", "Together these used 4.0 vCPU-hours."]}}